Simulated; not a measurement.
{"formula": "NiAlTe", "space_group": "R3m", "property": "relaxed structure and formation energy", "method": {"name": "r²SCAN+rVV10", "program": "dft", "known_error": "On layered crystals in our tests, it missed measured formation enthalpies by 0.08 eV per atom and volumes by 1.9% on average. Its competing phases and elements may have used one too. Put on one zero, their energies agreed within 0.13 meV per atom in nine of ten, but about one magnetic run in fifty ended in another state."}, "notes": ["A learned potential took the relaxation's first steps, and DFT finished it. No distortion of lower symmetry was looked for, except any that an order of spins or orbitals brings, so the crystal may be unstable against one.", "The values with spin–orbit coupling rest on a further run, with no atom moved. All the others leave it out.", "The hull is built from a list of measured and predicted phases of these elements, in the same method. Most of those were relaxed by a learned potential and then loosely by DFT, which in a few left the potential's cell as it was.", "In our tests the cohesive energies of 22 transition metals missed by 0.4 eV per atom on average, and a compound carries its elements' errors in proportion.", "The states at the Fermi level are averaged over about 0.1 eV.", "A label such as Ni1 counts that element's sites, in the structure's order.", "The formation energy is relative to ferromagnetic fcc Ni, fcc Al and trigonal Te.", "Our list of phases has no other structure of this formula, so none was compared."], "structure": {"cell": {"a": 4.032, "c": 25.077}, "sites": [["Ni", "3a", 0, 0, 0], ["Ni", "3a", 0, 0, 0.386], ["Al", "3a", 0, 0, 0.0956], ["Al", "3a", 0, 0, 0.6908], ["Te", "3a", 0, 0, 0.2826], ["Te", "3a", 0, 0, 0.4881]], "relaxed_in": "r²SCAN+rVV10", "before_relaxation": {"source": "a calculated one from the Alexandria database", "space_group": "R3m", "cell": {"a": 4.077, "c": 25.846}, "sites": [["Ni", "3a", 0, 0, 0], ["Ni", "3a", 0, 0, 0.3852], ["Al", "3a", 0, 0, 0.0938], ["Al", "3a", 0, 0, 0.6905], ["Te", "3a", 0, 0, 0.2836], ["Te", "3a", 0, 0, 0.4851]]}}, "values": {"formation_energy_eV_per_atom": -0.492, "energy_above_hull_meV_per_atom": 22, "cohesive_energy_eV_per_atom": 4.21, "band_gap_eV": 0.0, "states_at_fermi_level_per_eV_per_atom": 0.21, "unenhanced_sommerfeld_coefficient_mJ_per_K2_per_mol_of_atoms": 0.49, "density_g_per_cm3": 6.02, "volume_Å3_per_atom": 19.62, "magnetic_order": "none", "formation_energy_with_spin_orbit_eV_per_atom": -0.486, "band_gap_with_spin_orbit_eV": 0.0, "states_at_fermi_level_with_spin_orbit_per_eV_per_atom": 0.21, "dimensions_of_bonding": 2, "is_polar": true, "nearest_neighbours_Å": {"Ni–Al": 2.4, "Ni–Te": 2.56}, "neighbours": {"Ni1": "4 Al (1 at 2.40 and 3 at 2.41 Å), 3 Te at 2.65 Å and 3 Ni at 2.68 Å", "Ni2": "6 Al (3 at 2.44 and 3 at 2.57 Å), 2 Te at 2.56 and 2.59 Å and 3 Ni at 2.68 Å", "Al1": "4 Ni (1 at 2.40 and 3 at 2.57 Å), 3 Te at 2.76 Å and 3 Al at 2.94 Å", "Al2": "6 Ni (3 at 2.41 and 3 at 2.44 Å), 3 Al at 2.94 Å and 3 Te at 2.99 Å", "Te1": "4 Ni (1 at 2.59 and 3 at 2.65 Å) and 3 Al at 2.99 Å", "Te2": "1 Ni at 2.56 Å and 3 Al at 2.76 Å"}, "lowest_mixture_of_other_formulas": [{"formula": "NiAl", "space_group": "Pm-3m", "share_of_atoms": 0.476, "formation_energy_eV_per_atom": -0.669, "structure_is_from": "the Materials Project"}, {"formula": "NiTe2", "space_group": "P-3m1", "share_of_atoms": 0.286, "formation_energy_eV_per_atom": -0.245, "structure_is_from": "the Materials Project"}, {"formula": "Al2Te3", "space_group": "P2_1/c", "share_of_atoms": 0.238, "formation_energy_eV_per_atom": -0.526, "structure_is_from": "the Materials Project"}], "energy_above_that_mixture_meV_per_atom": 22}, "notes_on_the_results": {"notes": ["Through its 3 Te, Ni1 shares edges with 3 Al, and corners with 9 Ni (Ni–Te–Ni 61 to 99°) and 3 Al. Through its 2 Te, Ni2 shares corners with 3 Ni (Ni–Te–Ni 61°) and 6 Al. Through its 3 Te, Al1 shares corners with 3 Ni and 6 Al (Al–Te–Al 94°). Through its 3 Te, Al2 shares edges with 3 Ni, and corners with 6 Ni and 6 Al (Al–Te–Al 85°).", "The strongest bonds, judged by their lengths, form layers, and the shortest contact between those is Te–Te at 3.96 Å.", "The relaxed crystal is itself among the listed phases, one from Alexandria.", "No lower state came from starting with parallel spins.", "Its electrons could fill whole bands, but these overlap the next by at least 0.85 eV."]}, "run_times": {"relaxation_and_ground_state": ["The learned potential PET-OMat, first guess at the structure, which DFT may not use (6 atoms): 9 s on 4 vCPUs (Intel Xeon).", "r²SCAN+rVV10 single point, 4 runs (6 atoms): from 6 s (100 k-points, spin-polarised) to 11 s (338 k-points, spin-polarised, light settings) on 4 vCPUs (AMD EPYC), summing to 33 s.", "r²SCAN+rVV10 relaxation, 2 runs (6 atoms): 12 s (392 k-points, 7 steps) and 12 s (800 k-points, 5 steps) on 16 vCPUs (AMD EPYC).", "r²SCAN+rVV10 single point with band energies (6 atoms, 400 k-points, bands at 213 k-points): 11 s on 16 vCPUs (AMD EPYC).", "r²SCAN+rVV10 single point with density of states (6 atoms, 196 k-points, 1,568-point k-mesh for the density of states): 11 s on 4 vCPUs (AMD EPYC).", "r²SCAN+rVV10+SOC single point with density of states (6 atoms, 196 k-points, 1,568-point k-mesh for the density of states): 19 s on 16 vCPUs (AMD EPYC).", "Together these used 18 vCPU-minutes."]}}